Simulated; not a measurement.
{"formula": "In3AlAs4", "space_group": "P-43m", "property": "band gap", "method": {"name": "HSE06, without phonons or spin–orbit coupling, but for the values that name the coupling", "program": "dft", "known_error": "In our tests on 150 semiconductors to which it gave 1 to 4 eV, HSE06 missed the measured gap by 0.3 eV on average, and was up to about 1 eV too narrow in ionic ones."}, "notes": ["The change that spin–orbit coupling makes to the gap is from HSE06 made self-consistent with it.", "In our tests on 16 gaps under 4 eV, HSE06 with the coupling was 0.2 eV narrower than measured on average, and it can be 1 eV narrower in an ionic crystal."], "values": {"band_gap_eV": 1.04, "gap_type": "direct", "valence_top_at": "Γ", "conduction_bottom_at": "Γ", "least_direct_gap_eV": 1.04, "band_gap_with_spin_orbit_eV": 0.92, "least_direct_gap_with_spin_orbit_eV": 0.92}, "structure": {"cell": {"a": 5.972}, "sites": [["In", "3c", 0, 0.5, 0.5], ["Al", "1a", 0, 0, 0], ["As", "4e", 0.2391, 0.2391, 0.2391]], "relaxed_in": "r²SCAN+rVV10", "starting_structure": "an ordered model of a disordered alloy, made by putting other elements into a structure from the Materials Project or the Crystallography Open Database and relaxing it with the learned potential PET-OMat"}, "ground_state": {"method": "r²SCAN+rVV10", "program": "dft", "energy_above_hull_meV_per_atom": 8, "band_gap_eV": 0.75, "magnetic_order": "none"}, "run_times": {"this_property": ["HSE06 single point (8 atoms, 5×5×5 k-mesh): 11 s on 16 vCPUs (AMD EPYC).", "r²SCAN+SOC single point with band energies (8 atoms, 54 k-points, with a search for the band edges over many further k-points): 11 s on 16 vCPUs (AMD EPYC).", "HSE06+SOC single point (8 atoms, 5×5×5 k-mesh): 1.9 min on 16 vCPUs (AMD EPYC).", "r²SCAN single point, 2 runs (8 atoms): 5 s (54 k-points) and 7 s (256 k-points) on 4 vCPUs (AMD EPYC).", "r²SCAN single point with band energies, 2 runs (8 atoms, 108 k-points): 5 s (bands at 3 k-points) and 12 s (bands at 51 k-points) on 4 vCPUs (AMD EPYC).", "Together these used 38 vCPU-minutes."]}}